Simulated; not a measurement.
{"formula": "TiV7O12", "space_group": "P1", "property": "surface energy and work function", "of": {"face": "(0 1 0)", "terminations": ["half a plane of O, with 2 O at 0.86 Å, 2 V at 1.06 Å and Ti at 1.62 Å beneath it as cut", "half a plane of O, with 2 O at 0.85 Å, 2 V at 1.06 Å and 2 V at 1.69 Å beneath it as cut"]}, "method": {"name": "r²SCAN on a slab", "program": "dft", "known_error": "In our r²SCAN tests on four faces of Fe and Ni, work functions were 0.25 to 1.0 eV too low, and Fe's mean surface energy matched measurement; other magnets' are untested."}, "notes": ["The slab was started in the crystal's magnetic order, and no other was tried at the face.", "The surface stress is rough: in our test on one face of a metal, it went from 0.8 to 1.9 N/m with the mesh and the thickness.", "The moments are sizes, for each element's outermost atoms, however deep those lie. Each is within a sphere whose radius is about 0.4 of its atom's shortest bond, so a change in that bond at the face changes the value by that alone.", "The cut leaves half of one plane on each side, and a face that ends in a whole plane can have very different values.", "The cut breaks 21.7 V–O (1.97 to 2.09 Å) bonds per nm², for the two new faces together.", "The slab's two sides differ, so its energy and stress are their means, and any pair of numbers is in the order of the terminations.", "In r²SCAN+U (U = 1.4 eV on Ti and 1 eV on V) the crystal has a gap of 0.50 eV. Here it's relaxed and cut without the U, which our slabs keep only for closed shells, or for magnets with a clear gap. The slab's d or f electrons may still have settled in other orbitals than the crystal's, which isn't checked directly.", "The slab's atoms weren't shaken in DFT, so any distortion that orders the orbitals at the face may have been missed. In our tests with a U on six faces whose ions have a choice of orbitals, shaking lowered two surface energies, by 12 and 23%.", "The slab is bare and stoichiometric. A learned potential (PET-OMat) chose its cut and starting positions, from which r²SCAN relaxed it, with its middle held. A reconstruction may have been missed, and no other thickness was tried.", "The remaining notes are on the crystal's structure and ground state.", "r²SCAN can choose the wrong magnetic order, or give one to a crystal that really has none."], "caution": "Some of these results are doubtful; see the notes after them.", "values": {"mean_surface_energy_J_per_m2": 1.62, "work_function_eV": null, "mean_tensile_surface_stress_averaged_over_directions_N_per_m": 1.4, "outer_atoms_move_out_from_slab_middle_A": [{"O": -0.11}, {"O": -0.08}], "moment_within_spheres_of_topmost_atoms_μB": [{"V": 1.41}, {"V": 1.57}], "their_moment_within_spheres_in_the_crystal_μB": [{"V": 1.52}, {"V": 1.48}]}, "structure": {"cell": {"a": 4.962, "b": 5.496, "c": 7.413, "alpha": 97.65, "beta": 90.24, "gamma": 90}, "sites": [["Ti", "1a", -0.0033, 0.0019, -0.0048], ["V", "1a", -0.005, 0.4035, 0.3008], ["V", "1a", 0.4936, 0.5201, 0.4914], ["V", "1a", 0.4944, 0.8976, 0.7941], ["V", "1a", 0.4971, 0.5086, 0.9915], ["V", "1a", 0.502, 0.9005, 0.3031], ["V", "1a", 0.9914, 0.0203, 0.4903], ["V", "1a", 0.9952, 0.3942, 0.7959], ["O", "1a", 0.1505, 0.3634, 0.5518], ["O", "1a", 0.1503, 0.052, 0.2345], ["O", "1a", 0.1799, 0.7054, 0.8986], ["O", "1a", 0.3093, 0.1965, 0.8973], ["O", "1a", 0.336, 0.8631, 0.5517], ["O", "1a", 0.3394, 0.5547, 0.2356], ["O", "1a", 0.6472, 0.5515, 0.7397], ["O", "1a", 0.6608, 0.8622, 0.0465], ["O", "1a", 0.6773, 0.2136, 0.3949], ["O", "1a", 0.8125, 0.7097, 0.3944], ["O", "1a", 0.8449, 0.0486, 0.7411], ["O", "1a", 0.8423, 0.3547, 0.0449]], "relaxed_in": "r²SCAN", "starting_structure": "a guess, made by putting other elements into another crystal's structure, and relaxing or resizing it with learned potentials", "slab": {"atoms": 80, "thickness_A": 10.9, "surface_cell": {"a": 8.94, "b": 8.9, "gamma": 67.6}}}, "ground_state": {"method": "r²SCAN", "program": "dft", "energy_above_hull_meV_per_atom": 0, "magnetic_order": "antiferromagnetic"}, "notes_on_the_results": {"notes": ["The crystal has next to no gap, but the slab has one of 0.22 eV, and its Fermi level is taken at the middle of that. So its levels are unreliable, and aren't given as values.", "Another cut of this face gives 1.67 J/m², as the mean of its two sides.", "Another cut of this face gives 1.65 J/m², as the mean of its two sides.", "The remaining notes are on the crystal's structure and ground state.", "Without a U, the gap in r²SCAN of a compound with moments on an open d shell can be several times too narrow."]}, "run_times": {"this_property": ["The learned potential PET-OMat, first guess at the structure, which DFT may not use (40 atoms): 12 s on 4 vCPUs (AMD EPYC).", "The learned potential PET-OMat, screening and relaxations of candidate slabs, 6 runs: from 12 s (at most 96 atoms) to 9.2 min (at most 160 atoms, 9 faces) on 16 vCPUs, summing to 19 min.", "r²SCAN relaxation in a fixed cell, 6 runs (spin-polarised, cell with vacuum): from 6.5 min (80 atoms, 28 k-points, 7 steps) to 17 min (120 atoms, 21 k-points, 8 steps) on 16 vCPUs (AMD EPYC), summing to 64 min.", "r²SCAN single point, 9 runs (spin-polarised): from 4.3 min (40 atoms, 588 k-points) to 19 min (120 atoms, 40 k-points, cell with vacuum) on 16 vCPUs (AMD EPYC), summing to 73 min.", "r²SCAN single point with band energies, 2 runs (80 atoms, 49 k-points, bands at 20 k-points, spin-polarised, cell with vacuum): 11 to 14 min each on 16 vCPUs (AMD EPYC).", "Together these used 48 vCPU-hours.", "These runs were for 6 cuts of its faces together."]}}